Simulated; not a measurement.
{"formula": "Ba3ZnMo2O9", "space_group": "C2", "property": "electric field gradients and quadrupole couplings", "method": {"name": "r²SCAN+U (U = 2.7 eV on Mo)", "program": "dft", "known_error": "In our tests on 74 crystals, none a known magnet or with a U, 83 quadrupole couplings lay typically 10% from the measured ones, but small ones can be far off, and in four salts with nearly degenerate d orbitals Fe's Mössbauer splittings were mostly 1.6 to 3 times too large."}, "notes": ["The gradients are for atoms at rest. Vzz is the tensor's principal value of largest size. A coupling is the size of eQVzz/h, for the isotope's tabulated quadrupole moment Q (Stone, IAEA, INDC(NDS)-0833, 2021). A site's number counts its element's sites in the structure's order.", "The gradients are those of the magnetic state, whose order, uneven filling of the orbitals or slight distortion can give a site a gradient or an asymmetry that the structure's symmetry forbids. Where it makes a site's atoms differ, the largest is given. An NQR line leaves out the hyperfine field of that order, which would split it.", "The remaining notes are on the crystal's structure and ground state.", "The gap in r²SCAN+U may be too narrow, but a U on Mo or W can also open a gap in a crystal that is really a metal.", "r²SCAN+U can choose the wrong magnetic order, or give one to a crystal that really has none.", "A U can give moments to a compound with one d electron that really has none, as it does the metal SrVO₃, and VO₂, whose ions really pair.", "With a U, an order of the d orbitals can distort a crystal far more than it really does."], "caution": "Some of these results are doubtful; see the notes after them.", "values": {"sites": {"Ba1": {"Vzz_1e21_V_per_m2": 2.1, "asymmetry": 0.57, "isotope": "137Ba", "quadrupole_coupling_size_MHz": 12.0, "highest_NQR_line_MHz": 6.32}, "Ba2": {"Vzz_1e21_V_per_m2": 2.9, "asymmetry": 0.79, "isotope": "137Ba", "quadrupole_coupling_size_MHz": 16.5, "highest_NQR_line_MHz": 9.1}, "Zn": {"Vzz_1e21_V_per_m2": 0.97, "asymmetry": 0.9, "Vzz_axis": "along b", "isotope": "67Zn", "quadrupole_coupling_size_MHz": 2.86, "highest_NQR_line_MHz": 0.769}, "Mo": {"Vzz_1e21_V_per_m2": -4.29, "asymmetry": 0.27, "isotope": "95Mo", "quadrupole_coupling_size_MHz": 2.28, "highest_NQR_line_MHz": 0.675}, "O1": {"Vzz_1e21_V_per_m2": 5.32, "asymmetry": 0.03, "isotope": "17O", "quadrupole_coupling_size_MHz": 3.29, "highest_NQR_line_MHz": 0.988}, "O2": {"Vzz_1e21_V_per_m2": 5.55, "asymmetry": 0.93, "isotope": "17O", "quadrupole_coupling_size_MHz": 3.44, "highest_NQR_line_MHz": 0.919}, "O3": {"Vzz_1e21_V_per_m2": 2.18, "asymmetry": 0.23, "isotope": "17O", "quadrupole_coupling_size_MHz": 1.35, "highest_NQR_line_MHz": 0.402}, "O4": {"Vzz_1e21_V_per_m2": 5.47, "asymmetry": 0.65, "isotope": "17O", "quadrupole_coupling_size_MHz": 3.39, "highest_NQR_line_MHz": 0.95}, "O5": {"Vzz_1e21_V_per_m2": 3.2, "asymmetry": 0.29, "isotope": "17O", "quadrupole_coupling_size_MHz": 1.98, "highest_NQR_line_MHz": 0.584}}}, "structure": {"cell": {"a": 10.031, "b": 5.724, "c": 7.063, "beta": 90.77}, "sites": [["Ba", "2a", 0, 0, 0], ["Ba", "4c", 0.1664, 0.505, 0.3381], ["Zn", "2b", 0, 0.9985, 0.5], ["Mo", "4c", 0.166, 0.5052, 0.8264], ["O", "2a", 0, 0.5015, 0], ["O", "4c", 0.0867, 0.7478, 0.6749], ["O", "4c", 0.0886, 0.2651, 0.6827], ["O", "4c", 0.1722, 0.0092, 0.3275], ["O", "4c", 0.2469, 0.7272, 0.0016]], "relaxed_in": "r²SCAN+U (U = 2.7 eV on Mo)", "starting_structure": "a calculated one from the Alexandria database"}, "ground_state": {"method": "r²SCAN+U", "program": "dft", "energy_above_hull_meV_per_atom": 14, "magnetic_order": "antiferromagnetic"}, "notes_on_the_results": {"notes": ["Where the asymmetry is near 1, Vzz's sign and axis say little.", "The remaining notes are on the crystal's structure and ground state.", "The crystal's relaxation began in space group P-3m1 with 15 atoms in the primitive cell, and didn't keep that symmetry.", "The electrons with a U may settle in several states, and this is the lowest that a search found in this cell."]}, "run_times": {"this_property": ["r²SCAN+U single point with electric field gradients (30 atoms, 120 k-points, spin-polarised): 2.0 min on 16 vCPUs (AMD EPYC)."]}}